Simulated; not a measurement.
{"formula": "C14H18N2O4S", "space_group": "P-1", "property": "relaxed structure and formation energy", "method": {"name": "r²SCAN+rVV10", "program": "dft", "known_error": "On molecular and organic crystals with hydrogen in our tests, none with a Hubbard U, it put 14 formation energies 0.1 eV per atom below their measured enthalpies, and made volumes 5% too small, on average. Its competing phases and elements may have used any of our builds. Put on one zero, their energies agreed within 0.13 meV per atom in nine of ten, but about one magnetic run in fifty ended in another state."}, "notes": ["The hull is built from a list of measured and predicted phases of these elements, in the same method. Most of those were relaxed by a learned potential and then loosely by DFT, which in a few left the potential's cell as it was.", "The formation energy leaves out zero-point energy, which matters with so much hydrogen, and in our tests those of compounds rich in N–H bonds lay 0.06 to 0.19 eV per atom below their measured enthalpies.", "The cohesive energy is relative to free atoms, and not to free molecules.", "An organic compound can lie far above the hull and still keep, since its bonds change only over high barriers.", "The groups are judged by their atoms' distances, and leave out bonds to metals.", "A label such as C1 counts that element's sites, in the structure's order.", "The formation energy is relative to graphite, H₂ molecules, O₂ molecules, N₂ molecules and orthorhombic S₈.", "Our list of phases has no other structure of this formula, so none was compared.", "In a crystal of molecules, the gap in r²SCAN+rVV10 was typically 35 to 45% narrower than by G₀W₀ in our tests."], "structure": {"cell": {"a": 5.625, "b": 9.513, "c": 13.41, "alpha": 73.39, "beta": 84.37, "gamma": 81.15}, "sites": [["C", "2i", 0.0073, 0.2737, 0.201], ["C", "2i", 0.0504, 0.8375, 0.7011], ["C", "2i", 0.0876, 0.1587, 0.7798], ["C", "2i", 0.088, 0.7907, 0.0603], ["C", "2i", 0.0946, 0.2218, 0.8608], ["C", "2i", 0.1062, 0.9159, 0.2216], ["C", "2i", 0.2099, 0.3725, 0.4422], ["C", "2i", 0.238, 0.8232, 0.6285], ["C", "2i", 0.2804, 0.8651, 0.0629], ["C", "2i", 0.2907, 0.9279, 0.1438], ["C", "2i", 0.311, 0.3858, 0.0738], ["C", "2i", 0.3465, 0.5498, 0.66], ["C", "2i", 0.4102, 0.5396, 0.3106], ["C", "2i", 0.4452, 0.2772, 0.4761], ["H", "2i", 0.0823, 0.7414, -0.003], ["H", "2i", 0.0799, 0.367, 0.5086], ["H", "2i", 0.1358, 0.3318, 0.3846], ["H", "2i", 0.2285, 0.1672, 0.7179], ["H", "2i", 0.2472, 0.4978, 0.0794], ["H", "2i", 0.2429, 0.2817, 0.8623], ["H", "2i", 0.2239, 0.5382, 0.7286], ["H", "2i", 0.2729, 0.9248, 0.5709], ["H", "2i", 0.2333, 0.3749, 0.0054], ["H", "2i", 0.2727, 0.5106, 0.6017], ["H", "2i", 0.3394, 0.5048, 0.2492], ["H", "2i", 0.369, 0.2158, 0.2161], ["H", "2i", 0.4249, 0.8726, 0.0026], ["H", "2i", 0.4426, 0.9824, 0.1489], ["H", "2i", 0.4285, 0.6572, 0.2817], ["H", "2i", 0.4172, 0.1616, 0.5055], ["H", "2i", 0.5064, 0.3716, 0.0647], ["H", "2i", 0.4825, 0.6889, 0.4626], ["O", "2i", 0.0184, 0.8928, 0.4192], ["O", "2i", 0.1542, 0.6404, 0.8505], ["O", "2i", 0.2429, 0.524, 0.3983], ["O", "2i", 0.3756, 0.0095, 0.3282], ["N", "2i", 0.2412, 0.2769, 0.1678], ["N", "2i", 0.3773, 0.7049, 0.6126], ["S", "2i", 0.1238, 0.9901, 0.3276]], "relaxed_in": "r²SCAN+rVV10", "before_relaxation": {"source": "a measured one from the Crystallography Open Database", "space_group": "P-1", "cell": {"a": 5.695, "b": 9.654, "c": 13.611, "alpha": 73.2, "beta": 83.98, "gamma": 80.88}, "sites": [["C", "2i", 0.0021, 0.2713, 0.2001], ["C", "2i", 0.0528, 0.8371, 0.7016], ["C", "2i", 0.0857, 0.1549, 0.7777], ["C", "2i", 0.0873, 0.7945, 0.0659], ["C", "2i", 0.0919, 0.218, 0.8561], ["C", "2i", 0.1047, 0.9195, 0.2228], ["C", "2i", 0.2146, 0.3691, 0.4461], ["C", "2i", 0.2377, 0.8226, 0.63], ["C", "2i", 0.2734, 0.8672, 0.0674], ["C", "2i", 0.2839, 0.9313, 0.1456], ["C", "2i", 0.3048, 0.3825, 0.076], ["C", "2i", 0.3578, 0.5536, 0.665], ["C", "2i", 0.4002, 0.5336, 0.3128], ["C", "2i", 0.4472, 0.2755, 0.4744], ["H", "2i", 0.0808, 0.7524, 0.0114], ["H", "2i", 0.1047, 0.3598, 0.5083], ["H", "2i", 0.1418, 0.3341, 0.3963], ["H", "2i", 0.2095, 0.1621, 0.7246], ["H", "2i", 0.2145, 0.4792, 0.0713], ["H", "2i", 0.2196, 0.2702, 0.8566], ["H", "2i", 0.2571, 0.5445, 0.7298], ["H", "2i", 0.2656, 0.912, 0.5811], ["H", "2i", 0.2737, 0.3495, 0.0175], ["H", "2i", 0.2788, 0.5154, 0.6187], ["H", "2i", 0.3293, 0.5009, 0.2614], ["H", "2i", 0.3419, 0.2227, 0.2101], ["H", "2i", 0.397, 0.8741, 0.0143], ["H", "2i", 0.4128, 0.9826, 0.1459], ["H", "2i", 0.4187, 0.6379, 0.2827], ["H", "2i", 0.4213, 0.172, 0.5018], ["H", "2i", 0.4754, 0.388, 0.075], ["H", "2i", 0.4859, 0.6958, 0.4712], ["O", "2i", 0.019, 0.898, 0.4172], ["O", "2i", 0.158, 0.6521, 0.8521], ["O", "2i", 0.2438, 0.5186, 0.402], ["O", "2i", 0.3678, 0.0128, 0.3258], ["N", "2i", 0.2322, 0.2803, 0.1708], ["N", "2i", 0.3844, 0.7075, 0.6162], ["S", "2i", 0.1209, 0.9933, 0.3265]]}}, "values": {"formation_energy_eV_per_atom": -0.227, "energy_above_hull_meV_per_atom": 224, "cohesive_energy_eV_per_atom": 4.69, "band_gap_eV": 3.13, "gap_is_direct": false, "least_direct_gap_eV": 3.19, "density_g_per_cm3": 1.52, "volume_Å3_per_atom": 8.7, "magnetic_order": "none", "covalent_groups_of_non_metals_per_formula_unit": {"C14H18N2O4S": 1}, "dimensions_of_bonding": 0, "is_polar": false, "nearest_neighbours_Å": {"H–N": 1.01, "C–H": 1.08, "C–O": 1.24, "C–N": 1.33, "C–C": 1.38, "O–S": 1.45}, "neighbours": {"C1": "1 O at 1.24 Å, 1 N at 1.35 Å and 1 C at 1.48 Å", "C2 and C6": "2 C at 1.38 to 1.48 Å (121 to 127° apart) and 1 S at 1.74 to 1.78 Å", "C3, C4, C5, C9 and C10": "1 H at 1.08 Å and 2 C at 1.39 Å (C–C–C 119 to 120°)", "C7 and C13": "2 H at 1.09 to 1.10 Å (109° apart), 1 O at 1.42 to 1.43 Å and 1 C at 1.51 to 1.52 Å (O–C–C 111°)", "C8": "1 H at 1.08 Å, 1 N at 1.33 Å and 1 C at 1.38 Å (N–C–C 132°)", "C11": "3 H at 1.09 Å and 1 N at 1.45 Å", "C12 and C14": "2 H at 1.08 to 1.10 Å (109 to 110° apart), 1 N at 1.46 Å and 1 C at 1.51 to 1.52 Å (N–C–C 109 to 110°)", "H1, H2, H3, H4, H5, H6, H7, H8, H9, H10, H11, H13, H14, H15, H16, H17 and H18": "1 C at 1.08 to 1.10 Å", "H12": "1 N at 1.01 Å, facing 1 O at 2.10 Å (N–H···O 132°)", "O1 and O4": "1 S at 1.45 to 1.46 Å", "O2": "1 C at 1.24 Å", "O3": "2 C at 1.42 and 1.43 Å (110° apart)", "N1": "1 H at 1.01 Å and 2 C at 1.35 and 1.45 Å (C–N–C 121°)", "N2": "3 C (1 at 1.33 and 2 at 1.46 Å)", "S": "2 O at 1.45 and 1.46 Å (118° apart) and 2 C at 1.74 and 1.78 Å"}, "lowest_mixture_of_other_formulas": [{"formula": "C", "share_of_atoms": 0.346}, {"formula": "H2O", "space_group": "R-3", "share_of_atoms": 0.308, "formation_energy_eV_per_atom": -1.067, "structure_is_from": "the Materials Project"}, {"formula": "(NH4)2S", "space_group": "Fm-3m", "share_of_atoms": 0.282, "formation_energy_eV_per_atom": -0.377, "structure_is_from": "OQMD"}, {"formula": "CH4", "space_group": "I-43m", "share_of_atoms": 0.064, "formation_energy_eV_per_atom": -0.258, "structure_is_from": "the Materials Project"}], "energy_above_that_mixture_meV_per_atom": 224}, "measured": ["Measured at 125 K: a = 5.695 Å, b = 9.654 Å, c = 13.611 Å, α = 73.20°, β = 83.98° and γ = 80.88° (Kissane et al., Organic & biomolecular chemistry, 2011; COD 7151755). The relaxed volume is 3.9% smaller. In the measured cell, the relaxed fractional coordinates put every atom but H within 0.13 Å of its measured place, and every H within 0.33 Å. A measured place of H is often rough, above all where it was found with X-rays, which hardly see H and put it too near the atom that it is bonded to."], "notes_on_the_results": {"notes": ["DFT reaches this structure both by itself and after a learned potential has taken the relaxation's first steps. No distortion of lower symmetry was looked for, except any that an order of spins or orbitals brings, so the crystal may be unstable against one.", "The strongest bonds, judged by their lengths, form separate C₁₄H₁₈O₄N₂S groups, and the shortest contact between those is H–H at 2.24 Å. Between atoms other than H it is C–O at 3.03 Å.", "No moments survive from a start with parallel spins.", "The band gap is indirect, from the zone-boundary point k = (0.5, 0.5, 0.5) to the zone-boundary point k = (0.5, 0, 0). The least direct gap lies at a point near k = (0.5, 0.25, 0.17). Here k is in the reciprocal axes of the conventional cell."]}, "run_times": {"relaxation_and_ground_state": ["The learned potential PET-MAD, first guess at the structure, which DFT may not use (78 atoms): 59 s on 4 vCPUs (AMD EPYC).", "r²SCAN+rVV10 single point, 2 runs (78 atoms, 16 k-points, spin-polarised): 16 to 42 s each on 16 vCPUs.", "r²SCAN+rVV10 relaxation, 4 runs (78 atoms): from 63 s (72 k-points, 2 steps) to 1.7 min (16 k-points, 16 steps) on 16 vCPUs (Intel Xeon), summing to 5.0 min.", "r²SCAN+rVV10 single point with band energies, 2 runs (78 atoms, 16 k-points): 23 s (bands at 30 k-points) and 39 s (bands at 81 k-points) on 16 vCPUs (Intel Xeon).", "Together these used 1.9 vCPU-hours."]}}